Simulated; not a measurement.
{"material": "amorphous SiO₂/largely crystalline HfO₂ with an oxide layer of 75% V and 25% Sc", "family": "dipole layers between amorphous silica and largely crystalline hafnia", "design": {"dopant": "V", "codopant": "Sc", "share": 25}, "added_cations_1e14_per_cm2": {"Sc": 1.81, "V": 5.44}, "method": "Learned potentials made this structure. NEP89 quenched the two films, and PET-MAD relaxed them, and then, with every mass set to 25 u, melted the middle of the stack at 5000 K, held it at 3200 K for 4.5 ps, cooled it to 1400 K in 9 ps and then to 100 K, and relaxed it. r²SCAN at 500 eV (PAW, Γ point, dipole correction) then relaxed it for up to 12 steps, towards 0.12 eV/Å. Atoms tagged 0 stayed where the potentials put them, and those tagged 2 moved as one body. The undoped stacks' and crystalline oxides' values were calculated beforehand in the DFT code, with the same PAW files. A threshold shift is the vacuum step of a blank, which is the same stack with a layer of HfO₂, less this stack's.", "check_against_measurements": "This method missed its check: for six elements, differences between mean shifts were 0.32 V off, where 0.25 was allowed and predicting no change gives 0.44. That supports a large change's direction, and not its size. The other quantities are unchecked. Measured with Sc alone, in other stacks: −0.05 V for a whole film of its oxide, with fixed charge taken out (Adachi et al., ECS Transactions 11(4), 157, 2007). No measured shift was compared for V.", "limits": "There is no silicon channel, gate metal or fixed charge, and the layer was put at the interface by hand. The potentials have no explicit long-range electrostatics. PET-MAD's energies favour large dipoles more than r²SCAN's do, so it probably exaggerates differences between layers. The slab's free faces can set its gap. The melt's height is fixed by an assumed volume for each oxide, which the added thickness mostly repeats.", "note": "This is one small glass. Its step scatters from glass to glass by 0.6 to 1.2 V, depending on the layer, so only the mean of many is a prediction. A state's shares are as the DFT code divides it among the atoms, and another division would give other shares.", "zero_of_the_shifts": "The blank only adds HfO₂ to HfO₂, which should shift nothing, yet its vacuum step lies 0.26 ± 0.05 V from that of the stack with no layer, for an unknown cause. So the zero of these shifts is unsure by about that much, and those from the blank were mostly more negative than the measured ones. This layer's mean shift is negative from the blank and positive from the stack with no layer, so the calculation doesn't show which way it moves a threshold.", "threshold_shift_of_all_cells_V": {"mean": -0.127, "standard_error": 0.072, "cells": 121, "mean_from_the_stack_with_no_layer": 0.141}, "r2SCAN": {"vacuum_step_hafnia_less_silica_eV": -1.917, "slab_gap_eV": 1.775, "highest_filled_state_shares": {"O": 0.91, "Si": 0.0, "Hf": 0.06, "V": 0.0, "Sc": 0.03}, "lowest_empty_state_shares": {"O": 0.26, "Si": 0.0, "Hf": 0.05, "V": 0.69, "Sc": 0.0}, "threshold_shift_V": 0.815, "largest_force_left_eV_per_angstrom": 0.289, "dopants": {"Sc": {"effective_coordination_number": 4.91, "oxygen_bond_angstrom": 2.108, "share_of_its_oxygens_on_Si": 0.33, "share_of_its_oxygens_on_Hf": 0.58}, "V": {"effective_coordination_number": 3.87, "oxygen_bond_angstrom": 1.727, "share_of_its_oxygens_on_Si": 0.17, "share_of_its_oxygens_on_Hf": 0.7}}, "Si_O_Si_bridges": 43, "oxygens_on_one_Si": 10, "O_O_bonds": 0}, "structure_from_the_learned_potentials": {"cell_angstrom": [10.5, 10.5, 30.0], "elements": "O Si O Si O O Si Si O Si O Si O O O O Si O O O O Si Si O O O Si O O O O O Si O O O O Si O O O O Si O O Si Si Si O O O Si O O Si O O O O O O Si Si O O O O O Si Si Si Si O O O O O Hf O Hf O Hf O O O O Hf O O O Hf O O O Hf Hf O O O O O Hf O O O Hf O O O O O Hf Hf Hf Hf Hf Hf O O Hf O O O O Hf Hf O Hf O O Hf O Hf O O O O Hf Hf Hf O O O O V O V Sc Sc O V V O O O O O O O O O O V V O O O O O O", "tags": "11000111100000111010100001100110101010001001010000001100100111111111110012121112111122121221121111122122122212211212212221221212222211112212121111111111111111111111111111", "positions_angstrom": [[1.978, 0.208, 10.442], [7.664, 2.9, 11.344], [5.775, 4.204, 5.698], [0.482, 7.724, 6.341], [7.397, 4.171, 7.708], [2.719, 3.832, 10.144], [5.561, 9.506, 10.903], [5.396, 6.134, 15.072], [6.53, 3.335, 12.395], [7.151, 4.893, 6.261], [1.87, 5.605, 8.577], [2.647, 4.184, 8.587], [4.549, 8.046, 6.599], [10.038, 4.964, 7.573], [7.082, 2.674, 9.829], [7.09, 5.472, 10.54], [6.411, 6.784, 9.918], [0.224, 9.252, 5.797], [7.798, 7.583, 9.599], [6.677, 8.81, 7.712], [5.301, 9.864, 12.417], [1.114, 0.074, 6.25], [10.056, 5.0, 5.942], [2.691, 8.866, 8.502], [0.391, 0.531, 7.618], [1.697, 5.118, 12.432], [2.586, 3.945, 11.751], [0.072, 7.45, 7.917], [1.223, 1.496, 5.468], [9.978, 5.866, 10.002], [0.21, 0.741, 12.369], [8.544, 4.627, 5.437], [2.936, 9.421, 10.018], [0.797, 4.043, 5.461], [2.126, 2.437, 12.148], [3.434, 2.932, 5.753], [6.897, 10.048, 10.151], [5.918, 7.465, 7.23], [4.088, 4.281, 7.852], [10.306, 6.548, 5.459], [5.409, 4.627, 14.474], [8.363, 1.619, 7.803], [0.286, 5.98, 8.597], [8.854, 4.037, 11.448], [2.669, 10.062, 6.303], [9.3, 8.239, 12.589], [9.507, 0.617, 8.425], [7.537, 9.067, 9.058], [5.611, 6.534, 8.523], [2.092, 7.518, 6.289], [8.942, 9.605, 8.53], [4.738, 3.371, 6.655], [8.223, 1.489, 11.934], [9.794, 1.073, 9.95], [7.131, 2.637, 8.193], [1.788, 3.089, 7.715], [8.676, 6.81, 12.09], [5.706, 2.26, 7.426], [6.842, 6.506, 6.293], [9.1, 9.428, 11.496], [4.429, 10.06, 9.893], [9.411, 0.526, 11.429], [5.224, 3.595, 13.259], [4.086, 4.176, 12.294], [4.767, 2.152, 13.905], [5.589, 7.817, 10.868], [5.119, 7.326, 14.059], [2.916, 8.37, 11.236], [1.734, 0.891, 11.89], [8.695, 5.6, 10.987], [1.808, 2.898, 6.077], [3.081, 8.616, 6.937], [0.322, 7.969, 12.956], [2.018, 8.808, 24.559], [3.764, 9.984, 19.174], [5.519, 8.806, 24.555], [5.497, 2.935, 17.539], [2.483, 5.526, 17.213], [9.092, 5.631, 20.78], [3.77, 2.408, 24.121], [4.236, 10.059, 15.002], [3.758, 6.191, 20.459], [9.073, 0.263, 20.799], [9.595, 6.246, 14.573], [3.772, 3.878, 22.73], [7.271, 3.877, 22.739], [7.092, 1.366, 20.418], [2.027, 6.365, 24.503], [1.907, 5.07, 20.942], [0.268, 3.881, 22.742], [7.268, 2.404, 24.125], [2.135, 9.948, 17.004], [5.306, 2.4, 20.224], [9.018, 6.364, 24.51], [1.827, 9.113, 18.996], [1.307, 3.638, 19.496], [1.508, 5.437, 15.574], [0.969, 5.512, 18.666], [1.622, 3.047, 17.616], [2.022, 3.557, 24.551], [7.273, 1.152, 22.539], [3.528, 8.475, 16.234], [3.777, 6.406, 22.545], [0.261, 1.155, 22.544], [9.263, 5.114, 16.875], [5.522, 4.995, 23.027], [0.266, 9.126, 22.745], [7.272, 6.404, 22.548], [7.508, 2.819, 19.122], [3.767, 9.126, 22.738], [9.017, 3.555, 24.559], [3.818, 0.97, 20.466], [1.206, 6.429, 13.867], [3.77, 7.657, 24.131], [1.031, 1.228, 16.769], [0.268, 7.66, 24.138], [9.019, 4.996, 23.035], [3.81, 4.775, 18.823], [5.52, 1.112, 24.491], [7.269, 7.656, 24.135], [3.768, 1.151, 22.539], [0.609, 0.504, 18.807], [7.271, 9.124, 22.74], [5.52, 6.362, 24.504], [0.348, 6.616, 20.34], [0.267, 2.408, 24.129], [5.485, 5.049, 20.921], [5.52, 10.24, 23.022], [0.271, 6.407, 22.553], [9.017, 8.807, 24.563], [2.017, 10.243, 23.028], [5.516, 3.554, 24.551], [5.841, 9.024, 19.003], [8.924, 8.086, 16.509], [2.696, 0.101, 12.981], [10.275, 2.532, 20.251], [2.017, 1.116, 24.496], [9.017, 10.244, 23.028], [7.263, 1.854, 17.34], [2.022, 4.997, 23.029], [6.528, 5.166, 18.622], [9.015, 1.113, 24.502], [0.05, 8.289, 19.416], [5.087, 7.525, 20.09], [9.428, 3.381, 16.237], [7.869, 3.061, 15.69], [5.514, 3.919, 18.959], [7.174, 6.371, 20.328], [3.897, 8.545, 12.986], [7.599, 0.146, 16.074], [3.601, 0.921, 14.281], [8.659, 6.436, 15.923], [9.427, 2.123, 17.434], [5.228, 8.662, 17.185], [2.461, 7.493, 17.686], [10.213, 10.44, 15.711], [8.539, 8.903, 13.938], [6.873, 0.364, 18.671], [2.284, 7.6, 20.378], [0.114, 2.778, 15.278], [2.559, 7.804, 14.474], [5.661, 10.412, 20.917], [8.789, 9.588, 15.53], [0.153, 0.9, 20.48], [1.791, 10.436, 20.894], [2.493, 1.556, 15.34], [4.228, 6.23, 16.236], [7.472, 8.006, 19.37], [2.568, 2.418, 20.223], [6.961, 6.264, 15.657]]}, "structure_after_r2SCAN": {"cell_angstrom": [10.5, 10.5, 30.0], "elements": "O Si O Si O O Si Si O Si O Si O O O O Si O O O O Si Si O O O Si O O O O O Si O O O O Si O O O O Si O O Si Si Si O O O Si O O Si O O O O O O Si Si O O O O O Si Si Si Si O O O O O Hf O Hf O Hf O O O O Hf O O O Hf O O O Hf Hf O O O O O Hf O O O Hf O O O O O Hf Hf Hf Hf Hf Hf O O Hf O O O O Hf Hf O Hf O O Hf O Hf O O O O Hf Hf Hf O O O O V O V Sc Sc O V V O O O O O O O O O O V V O O O O O O", "tags": "11000111100000111010100001100110101010001001010000001100100111111111110012121112111122121221121111122122122212211212212221221212222211112212121111111111111111111111111111", "positions_angstrom": [[1.905, -0.11, 10.52], [7.703, 2.736, 11.311], [5.775, 4.204, 5.698], [0.482, 7.724, 6.341], [7.397, 4.171, 7.708], [2.836, 3.781, 10.124], [5.57, 9.371, 10.975], [5.583, 5.545, 15.143], [6.528, 3.167, 12.297], [7.151, 4.893, 6.261], [1.87, 5.605, 8.577], [2.647, 4.184, 8.587], [4.549, 8.046, 6.599], [10.038, 4.964, 7.573], [7.09, 2.578, 9.812], [7.14, 5.367, 10.438], [6.464, 6.711, 9.894], [0.224, 9.252, 5.797], [7.803, 7.567, 9.573], [6.677, 8.81, 7.712], [5.264, 9.604, 12.511], [1.114, 0.074, 6.25], [10.056, 5.0, 5.942], [2.691, 8.866, 8.502], [0.391, 0.531, 7.618], [1.688, 4.831, 12.346], [2.638, 3.686, 11.717], [0.072, 7.45, 7.917], [1.223, 1.496, 5.468], [10.001, 5.796, 10.003], [0.198, 0.569, 12.43], [8.544, 4.627, 5.437], [2.948, 9.205, 10.069], [0.797, 4.043, 5.461], [2.141, 2.182, 11.994], [3.434, 2.932, 5.753], [6.891, 9.956, 10.23], [5.918, 7.465, 7.23], [4.088, 4.281, 7.852], [10.306, 6.548, 5.459], [5.592, 4.043, 14.558], [8.363, 1.619, 7.803], [0.286, 5.98, 8.597], [8.875, 3.888, 11.408], [2.669, 10.062, 6.303], [9.371, 8.023, 12.543], [9.507, 0.617, 8.425], [7.537, 9.067, 9.058], [5.611, 6.534, 8.523], [2.092, 7.518, 6.289], [8.942, 9.605, 8.53], [4.738, 3.371, 6.655], [8.233, 1.325, 11.925], [9.815, 0.993, 9.976], [7.131, 2.637, 8.193], [1.788, 3.089, 7.715], [8.662, 6.642, 12.054], [5.706, 2.26, 7.426], [6.842, 6.506, 6.293], [9.174, 9.258, 11.495], [4.419, 9.915, 9.998], [9.44, 0.373, 11.436], [5.273, 3.166, 13.258], [4.058, 3.854, 12.464], [4.931, 1.649, 13.753], [5.66, 7.666, 10.962], [5.31, 6.776, 14.157], [3.018, 8.068, 11.211], [1.721, 0.642, 11.933], [8.718, 5.447, 10.949], [1.808, 2.898, 6.077], [3.081, 8.616, 6.937], [0.364, 7.664, 12.968], [2.29, 7.957, 24.573], [4.02, 9.112, 19.217], [5.79, 7.955, 24.569], [5.808, 2.069, 17.789], [2.553, 4.813, 17.067], [9.344, 4.873, 20.779], [4.041, 1.558, 24.135], [4.375, 9.389, 14.877], [4.017, 5.488, 20.481], [9.394, -0.531, 20.814], [9.615, 5.641, 14.415], [4.043, 3.027, 22.744], [7.542, 3.026, 22.753], [7.44, 0.487, 20.452], [2.299, 5.514, 24.517], [2.229, 4.233, 20.95], [0.54, 3.03, 22.756], [7.54, 1.553, 24.14], [2.447, 9.32, 16.97], [5.718, 1.604, 20.335], [9.29, 5.513, 24.524], [2.08, 8.329, 18.904], [1.817, 2.907, 19.411], [1.539, 4.99, 15.475], [1.219, 4.791, 18.684], [1.903, 2.614, 17.407], [2.294, 2.706, 24.565], [7.544, 0.301, 22.553], [3.744, 7.806, 16.134], [4.048, 5.556, 22.559], [0.532, 0.304, 22.558], [9.507, 4.466, 16.76], [5.793, 4.145, 23.041], [0.538, 8.276, 22.759], [7.543, 5.554, 22.562], [8.18, 1.818, 19.245], [4.039, 8.275, 22.752], [9.288, 2.705, 24.573], [4.164, 0.133, 20.453], [1.226, 6.056, 13.801], [4.042, 6.807, 24.146], [1.362, 0.586, 16.71], [0.54, 6.809, 24.152], [9.29, 4.146, 23.049], [4.015, 4.106, 18.827], [5.791, 0.262, 24.505], [7.54, 6.806, 24.149], [4.039, 0.301, 22.553], [0.867, -0.267, 18.755], [7.542, 8.273, 22.755], [5.792, 5.511, 24.518], [0.591, 5.839, 20.337], [0.539, 1.558, 24.143], [5.672, 4.192, 20.923], [5.791, 9.389, 23.036], [0.542, 5.556, 22.567], [9.288, 7.957, 24.577], [2.289, 9.393, 23.042], [5.788, 2.704, 24.566], [6.112, 8.215, 18.947], [9.283, 7.424, 16.407], [2.673, -0.153, 13.016], [10.89, 1.755, 20.308], [2.288, 0.266, 24.51], [9.288, 9.393, 23.043], [7.635, 1.138, 17.482], [2.293, 4.146, 23.043], [6.779, 4.24, 18.718], [9.286, 0.263, 24.516], [0.311, 7.55, 19.475], [5.437, 6.745, 20.18], [9.744, 2.691, 16.185], [8.15, 2.312, 15.778], [5.601, 3.168, 19.117], [7.428, 5.57, 20.293], [4.147, 7.934, 12.911], [7.974, -0.538, 16.224], [3.848, 0.343, 14.197], [8.852, 5.79, 15.871], [9.892, 1.469, 17.398], [5.413, 7.914, 17.145], [2.572, 6.827, 17.56], [10.578, 9.811, 15.659], [8.614, 8.57, 13.927], [7.08, -0.437, 18.681], [2.548, 6.836, 20.347], [0.373, 2.098, 15.15], [2.733, 7.262, 14.321], [5.942, 9.546, 20.926], [9.121, 8.982, 15.534], [0.487, 0.086, 20.44], [2.09, 9.743, 20.893], [2.889, 0.994, 15.394], [4.331, 5.571, 16.21], [7.726, 7.124, 19.195], [3.19, 1.578, 19.61], [7.12, 5.682, 15.778]]}, "run_times": ["melt and quench of 2 cells with the learned potential PET-MAD, 64 runs (170 atoms): 3,135 to 6,532 s each on 4 vCPUs (AMD EPYC).", "r²SCAN relaxation, 127 runs (170 atoms): 95 to 1,466 s each on 16 vCPUs (AMD EPYC, Intel Xeon).", "HSE06 single point, 4 runs (170 atoms): 606 to 835 s each on 16 vCPUs (AMD EPYC)."]}